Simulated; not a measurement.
{"formula": "Pb2NbO2(SeO3)2Cl", "space_group": "P2_1", "property": "relaxed structure and ground state", "method": {"name": "BLYP", "program": "dft", "in_general": "The crystal is relaxed with density functional theory in a plane-wave PAW code, using BLYP, a GGA functional, with spin. DFT starts from a learned potential's guess (PET-MAD or PET-OMat) where that lies near the starting structure, and from the starting structure too where the guess goes far. A few collinear magnetic orders are tried wherever a moment survives, and the relaxation keeps the starting symmetry unless such an order lowers it. All this is at 0 K, for perfectly ordered crystals, without zero-point energy, spin–orbit coupling, a Hubbard U or long-range dispersion forces.", "caveats": ["Spin–orbit coupling, which is left out, may narrow this gap. In our tests on 186 insulators with lead, pooled over methods from PBE and r²SCAN to hybrids and G₀W₀, it took 0.3 eV off the gap in the median, and up to 1.4."]}, "values": {"volume_Å3_per_atom": 18.88, "density_g_per_cm3": 5.21, "formation_energy_eV_per_atom": -1.487, "band_gap_eV": 2.51, "least_direct_gap_eV": 2.57, "magnetic_order": "none"}, "structure": {"cell": {"a": 9.258, "b": 5.575, "c": 11.176, "beta": 113.61}, "sites": [["Pb", "2a", 0.1824, 0, 0.2079], ["Pb", "2a", 0.3298, 0.4322, 0.531], ["Nb", "2a", 0.3445, 0.4129, 0.9258], ["Se", "2a", 0.1136, 0.9107, 0.7865], ["Se", "2a", 0.4738, 0.4265, 0.2643], ["Cl", "2a", 0.17, 0.9192, 0.4624], ["O", "2a", 0.0858, 0.3811, 0.2647], ["O", "2a", 0.1455, 0.1761, 0.8781], ["O", "2a", 0.1762, 0.6883, 0.9096], ["O", "2a", 0.3151, 0.3594, 0.1204], ["O", "2a", 0.3295, 0.4574, 0.762], ["O", "2a", 0.4215, 0.6825, 0.3247], ["O", "2a", 0.432, 0.2067, 0.3619], ["O", "2a", 0.4854, 0.1331, 0.9748]], "relaxed_in": "BLYP", "starting_structure": "a measured one from the Crystallography Open Database", "before_relaxation": {"space_group": "P2_1", "cell": {"a": 8.511, "b": 5.415, "c": 10.73, "beta": 111.75}, "sites": [["Pb", "2a", 0.1832, 0, 0.1984], ["Pb", "2a", 0.3039, 0.458, 0.5168], ["Nb", "2a", 0.341, 0.4547, 0.9334], ["Se", "2a", 0.1165, 0.9561, 0.7982], ["Se", "2a", 0.4852, 0.449, 0.2735], ["Cl", "2a", 0.1339, 0.9346, 0.4528], ["O", "2a", 0.0914, 0.4043, 0.267], ["O", "2a", 0.1236, 0.2253, 0.8846], ["O", "2a", 0.174, 0.7423, 0.9293], ["O", "2a", 0.3194, 0.3875, 0.1291], ["O", "2a", 0.3281, 0.5164, 0.7678], ["O", "2a", 0.4209, 0.701, 0.3358], ["O", "2a", 0.44, 0.2256, 0.3682], ["O", "2a", 0.4679, 0.1475, 0.9633]]}}, "measured": ["Measured at an unlisted temperature: a = 8.511 Å, b = 5.415 Å, c = 10.730 Å and β = 111.75° (Cao et al., Chemical Communications, 2013; COD 7109946). The relaxed volume is 15.1% larger. In the measured cell, the relaxed fractional coordinates put every atom within 0.30 Å of its measured place."], "notes_on_the_results": {"notes": ["Relaxed Pb₂NbO₂(SeO₃)₂Cl: space group P2_1, 28 atoms in the primitive cell, 18.88 Å³ per atom, 5.21 g/cm³", "Neighbours: Pb1 has 4 O at 2.48 to 2.73 Å and 1 Cl at 2.93 Å [1 more O at 3.22 Å]. Pb2 has 6 O at 2.55 to 3.09 Å and 2 Cl at 3.04 and 3.17 Å. Nb has 6 O at 1.80 to 2.32 Å [NbO₆ octahedron, uneven bonds, angles 75 to 102°]. Se1 and Se2 have 3 O at 1.71 to 1.78 Å [SeO₃ trigonal pyramid]. Cl has 3 Pb (1 at 2.93, 1 at 3.04 and 1 at 3.17 Å). O1 has 1 Se at 1.71 Å and 2 Pb at 2.48 and 2.94 Å. O2 and O3 have 1 Se at 1.76 to 1.77 Å and 1 Nb at 2.14 to 2.15 Å (Se–O–Nb 125 to 126°). O4 has 1 Se at 1.73 Å, 1 Nb at 2.32 Å (Se–O–Nb 118°) and 1 Pb at 2.73 Å. O5 has 1 Nb at 1.80 Å and 1 Pb at 2.59 Å (Nb–O–Pb 168°). O6 has 1 Se at 1.73 Å and 2 Pb at 2.62 and 2.72 Å. O7 has 1 Se at 1.78 Å and 3 Pb (1 at 2.54, 1 at 2.55 and 1 at 2.73 Å). O8 has 2 Nb at 1.95 and 1.97 Å (162° apart). The shortest Nb–Nb distance is 3.87 Å.", "Formation energy: −1.487 eV per atom, from fcc Pb (space group Fm-3m), bcc Nb (space group Im-3m), trigonal Se (space group P3_121), Cl₂ molecules and O₂ molecules.", "Magnetism: no moments survive from a start with parallel spins.", "Band gap (BLYP): 2.51 eV, indirect, from a point near k = (0, 0.35, 0.5) to Γ. The least direct gap is 2.57 eV, at the zone-boundary point k = (0, 0, 0.5). Spin–orbit coupling, which is left out, may narrow this gap. In our tests on 186 insulators with lead, pooled over methods from PBE and r²SCAN to hybrids and G₀W₀, it took 0.3 eV off the gap in the median, and up to 1.4. Here k is in the reciprocal axes of the conventional cell."]}, "run_times": {"this_calculation": ["The learned potential PET-MAD, first guess at the structure, which DFT may not use (28 atoms): 14 s on 4 vCPUs (AMD EPYC).", "BLYP single point (28 atoms, 24 k-points, spin-polarised): 29 s on 4 vCPUs (AMD EPYC).", "BLYP relaxation, 3 runs (28 atoms): from 27 s (24 k-points, 7 steps) to 75 s (24 k-points, 11 steps) on 16 vCPUs, summing to 2.5 min.", "BLYP single point with band energies, 2 runs (28 atoms, 24 k-points): 17 s (bands at 56 k-points) and 30 s (bands at 36 k-points) on 16 vCPUs.", "BLYP single point with band energies (28 atoms, 24 k-points, bands at 15 k-points): 24 s on 4 vCPUs (AMD EPYC).", "Together these used 56 vCPU-minutes."]}}